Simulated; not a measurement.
{"formula": "Ba2GeSe2S2", "space_group": "P2_1/m", "property": "refractive index and optical absorption", "method": {"name": "r²SCAN+rVV10 by independent particles, moved to HSE06's gap, without excitons, local fields, phonons or spin–orbit coupling", "program": "dft", "known_error": "In our tests on 54 crystals with direct gaps over 1.2 eV, it missed the refractive index measured below the gap by 3% on average, while Abbe numbers were about a quarter too high, and absorption near the edge was often only half the measured."}, "notes": ["The onsets share the error of HSE06's gap. In our tests on 150 semiconductors to which it gave 1 to 4 eV, HSE06 missed the measured gap by 0.3 eV on average, and was up to about 1 eV too narrow in ionic ones.", "Coordinates of k are in the reciprocal axes of the conventional cell.", "The remaining notes are on the crystal's structure and ground state.", "The gap in r²SCAN+rVV10 is typically 20 to 30% too narrow, by our tests."], "structure": {"cell": {"a": 6.668, "b": 7.05, "c": 9.115, "beta": 109.85}, "sites": [["Ba", "2e", 0.1761, 0.25, 0.4079], ["Ba", "2e", 0.2943, 0.25, 0.9603], ["Ge", "2e", 0.7007, 0.25, 0.7809], ["Se", "4f", 0.4759, 0.513, 0.7143], ["S", "2e", 0.8575, 0.25, 0.0404], ["S", "2e", 0.9224, 0.25, 0.6478]], "relaxed_in": "r²SCAN+rVV10", "starting_structure": "a calculated one from the Open Quantum Materials Database"}, "values": {"refractive_index_at_long_wavelengths": 2.32, "electronic_permittivity": 5.39, "refractive_index_at_589_nm": 2.46, "refractive_index_at_589_nm_by_polarisation": {"nearly perpendicular to the bc plane": 2.4, "at 5° from c": 2.42, "along b": 2.54}, "birefringence_at_long_wavelengths": 0.07, "birefringence_at_589_nm": 0.14, "abbe_number": null, "onset_of_direct_absorption_at_1_per_μm_eV": 2.73, "onset_above_band_gap_eV": 0.09, "onset_of_direct_absorption_at_10_per_μm_eV": 3.51, "direct_absorption_at_589_nm_per_μm": 0, "efficiency_of_an_ideal_solar_cell_0.5_μm_thick_by_direct_absorption_percent": 7.8}, "ground_state": {"method": "r²SCAN+rVV10", "program": "dft", "energy_above_hull_meV_per_atom": 36, "magnetic_order": "none"}, "notes_on_the_results": {"notes": ["Every transition is moved up by 0.55 eV, which makes the least direct gap 2.73 eV, as in HSE06. The band gap in HSE06 is 2.64 eV, and without phonons nothing is absorbed between the two.", "The transition across r²SCAN+rVV10's least direct gap, at the zone-boundary point k = (0.5, 0, 0), is weak: its Kane energy 2|p|²/m is 0.14 eV, as a mean over polarisations. The first transition at that point whose mean Kane energy is 1 eV or more lies 0.74 eV higher.", "Some polarisation reaches 1 per μm at 2.73 eV, and at 3.42 eV all of them do, a spread of 0.69 eV. The first polarisation lies along b and the last at 26° from c, 90° apart.", "Up to 10 eV, the mean ε₂, smoothed by 0.1 eV, has a peak of 10 at 6.8 eV.", "The mean index rises by 0.1392 from 656 to 486 nm, for an Abbe number of 10.5, which doesn't count, since the crystal absorbs at or near those wavelengths.", "The mean indices, the absorption, its onsets and the efficiency are from n and k averaged over the three principal polarisations, whose permittivities are the eigenvalues of the complex tensor. The electronic permittivity is the mean of those eigenvalues in the static limit, and so needn't be the mean index squared.", "Sunlight (AM1.5G) offers 4.6 mA/cm² above the band gap of 2.64 eV, of which a film 500 nm thick on a mirror, with no reflection at its front, absorbs 3.6 by direct transitions. With only the radiative loss of a perfect absorber with that gap, a film's efficiency would be 7.8%.", "The remaining notes are on the crystal's structure and ground state.", "The crystal lies 36 meV per atom above another structure of this formula, one from OQMD in space group P2_1/m too but with its atoms arranged differently."]}, "run_times": {"this_property": ["HSE06 single point with band energies (14 atoms, 24 k-points, bands at 3 k-points): 26 s on 16 vCPUs (AMD EPYC).", "r²SCAN+rVV10 single point with independent-particle optics (14 atoms, 54 k-points, 170 bands, k·p interpolation between the k-points): 2.0 min on 4 vCPUs (Intel Xeon).", "r²SCAN+rVV10 single point with independent-particle optics (14 atoms, 54 k-points, 1 k-point for the optics, 47 empty bands): 52 s on 4 vCPUs (Intel Xeon).", "Together these used 18 vCPU-minutes."]}}